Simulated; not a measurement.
{"formula": "Cu6Au5Sb", "space_group": "Immm", "property": "Mössbauer parameters", "of": {"nucleus": "121Sb"}, "method": {"name": "r²SCAN", "program": "dft", "known_error": "In our tests its isomer shifts missed 16 measured ones by 0.5 mm/s on average, and its quadrupole couplings missed 83 measured ones of various elements, three of them Sb's, by 10% in the median."}, "notes": ["The parameters are for atoms at rest. Velocities are for the γ ray of 37.13 keV. The coupling is eQVzz, for the ground level's tabulated quadrupole moment Q of −543 mb (Stone, IAEA, INDC(NDS)-0833, 2021).", "The isomer shift is against InSb, from the density at the nucleus by a straight line that is fitted to the measured shifts of 16 sites. In our tests that line put InSb itself at +0.47 mm/s, and not at zero. How well it ranks similar crystals hasn't been tested.", "Spin–orbit coupling is left out, which can move the gradients at and beside Au and Sb. In our tests it moved some heavy elements' by next to nothing, and Bi's in Bi₂Se₃ by over half."], "caution": "Some of these results are doubtful; see the notes after them.", "structure": {"cell": {"a": 4.15, "b": 6.975, "c": 12.456}, "sites": [["Cu", "4g", 0, 0.2422, 0], ["Cu", "8l", 0, 0.2533, 0.331], ["Au", "2b", 0, 0.5, 0.5], ["Au", "4i", 0, 0, 0.1661], ["Au", "4j", 0.5, 0, 0.3302], ["Sb", "2c", 0.5, 0.5, 0]], "relaxed_in": "r²SCAN", "starting_structure": "a calculated one from the Alexandria database"}, "values": {"sites": {"Sb": {"isomer_shift_mm_per_s": -0.67, "quadrupole_coupling_mm_per_s": 2.93, "Vzz_1e21_V_per_m2": -6.68, "asymmetry": 0.6, "Vzz_axis": "along b"}}}, "ground_state": {"method": "r²SCAN", "program": "dft", "energy_above_hull_meV_per_atom": 50, "magnetic_order": "none"}, "notes_on_the_results": {"notes": ["At Sb, a coarser mesh of k-points changes the quadrupole coupling by 0.27 mm/s.", "By Löwdin's projections, Sb's valence shell holds 1.78 s and 3.86 p electrons, of which the p orbital along the axis of Vzz holds 1.31 electrons, and the two across it 1.27 each on average. These counts move charge from anions to cations, so they compare only between sites with like neighbours, and to about 0.03 electron. In our tests an imbalance of under 0.2 electron followed the gradient poorly. In a few test crystals an s electron was worth about −19 mm/s of shift, and a p electron +1."]}, "run_times": {"this_property": ["r²SCAN single point with electric field gradients (12 atoms, 1,080 k-points): 49 s on 16 vCPUs (Intel Xeon).", "r²SCAN single point with electric field gradients (12 atoms, 480 k-points): 62 s on 4 vCPUs (Intel Xeon).", "r²SCAN single point (12 atoms, 480 k-points): 86 s on 4 vCPUs (Intel Xeon).", "Together these used 23 vCPU-minutes."]}}